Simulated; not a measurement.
{"formula": "YAlO3", "space_group": "Pnma", "property": "formation and cohesive energy", "units": {"formation energy": "eV per atom", "cohesive energy": "eV per atom"}, "notes": ["These energies are for 0 K, without zero-point motion, and without spin–orbit coupling unless their method names it.", "The starting structure is a calculated one from the Materials Project, with 20 atoms in the primitive cell.", "A method without structure_from relaxed the crystal itself. Its time sums all of its runs on this crystal, with any search of magnetic orders. A method with structure_from starts from that ground state, whose runs its time leaves out, and so does one with relaxed_again_from, which then relaxes the crystal by its own method. Runs on elements and free atoms, which many crystals share, are mostly left out too. Machines differ, so like runs' times can differ severalfold. K-points are counted before symmetry."], "calculated": {"the local density approximation": [{"method": "LDA", "program": "our DFT code", "notes": ["Its PAW files were made for PBE, and in tests two programs' LDA formation energies typically differed by 0.01 eV per atom, and by 0.02 in oxides."], "values": {"formation energy": -3.744}, "vCPU_hours": 0.051, "longest_run": "Our DFT code, LDA single point with band energies (20 atoms, 54 k-points, bands at 91 k-points): 14 s on 4 vCPUs (AMD EPYC)"}], "GGAs": [{"method": "BLYP", "program": "our DFT code", "values": {"formation energy": -3.456}, "vCPU_hours": 0.052, "longest_run": "Our DFT code, BLYP single point with band energies (20 atoms, 54 k-points, bands at 73 k-points): 13 s on 4 vCPUs (AMD EPYC)"}, {"method": "PBE", "program": "our DFT code", "values": {"formation energy": -3.299}, "vCPU_hours": 0.052, "longest_run": "Our DFT code, PBE single point (20 atoms, 200 k-points): 12 s on 4 vCPUs (Intel Xeon)"}, {"method": "PBEsol", "program": "our DFT code", "values": {"formation energy": -3.426}, "vCPU_hours": 0.051, "longest_run": "Our DFT code, PBEsol single point (20 atoms, 200 k-points): 13 s on 4 vCPUs (Intel Xeon)"}, {"method": "revPBE", "program": "our DFT code", "values": {"formation energy": -3.119}, "vCPU_hours": 0.057, "longest_run": "Our DFT code, revPBE single point (20 atoms, 200 k-points): 13 s on 4 vCPUs (Intel Xeon)"}, {"method": "RPBE", "program": "our DFT code", "values": {"formation energy": -3.095}, "vCPU_hours": 0.042, "longest_run": "Our DFT code, RPBE relaxation (20 atoms, 54 k-points, 6 steps): 12 s on 4 vCPUs (Intel Xeon)"}], "GGAs with dispersion forces": [{"method": "BEEF-vdW", "program": "VASP 6.6.1", "values": {"formation energy": -3.35}}, {"method": "optB86b-vdW", "program": "VASP 6.6.1", "values": {"formation energy": -3.567}}, {"method": "PBE+D3", "program": "our DFT code", "values": {"formation energy": -3.414}, "vCPU_hours": 0.052, "longest_run": "Our DFT code, PBE+D3 single point with band energies (20 atoms, 54 k-points, bands at 80 k-points): 13 s on 4 vCPUs (AMD EPYC)"}, {"method": "rev-vdW-DF2", "program": "VASP 6.6.1", "values": {"formation energy": -3.551}}, {"method": "revPBE+D3", "program": "our DFT code", "values": {"formation energy": -3.343}, "vCPU_hours": 0.046, "longest_run": "Our DFT code, revPBE+D3 single point (20 atoms, 200 k-points): 13 s on 4 vCPUs (Intel Xeon)"}, {"method": "rVV10", "program": "VASP 6.6.1", "values": {"formation energy": -3.532}}, {"method": "vdW-DF-cx", "program": "VASP 6.6.1", "values": {"formation energy": -3.518}}, {"method": "vdW-DF2", "program": "VASP 6.6.1", "values": {"formation energy": -3.659}}, {"method": "vdW-DF3-opt2", "program": "VASP 6.6.1", "values": {"formation energy": -3.591}}], "meta-GGAs": [{"method": "LAK", "program": "VASP 6.6.1", "values": {"formation energy": -3.585}, "notes_on_the_results": {"notes": ["Its formation energy is from hcp Y (space group P6_3/mmc, ferromagnetic in LAK, unlike the real metal), fcc Al (space group Fm-3m) and O₂ molecules."]}}, {"method": "MS2", "program": "VASP 6.6.1", "values": {"formation energy": -3.465}, "notes_on_the_results": {"notes": ["Its formation energy is from hcp Y (space group P6_3/mmc, ferromagnetic in MS2, unlike the real metal), fcc Al (space group Fm-3m) and O₂ molecules."]}}, {"method": "revTPSS", "program": "VASP 6.6.1", "notes": ["In our tests this functional took one or more elements, which it isn't run on, to energies that seem too low by over 0.1 eV per atom. A compound could do the same."], "values": {"formation energy": -3.423}}, {"method": "r²SCAN", "program": "our DFT code", "values": {"formation energy": -3.638, "cohesive energy": 6.88}, "vCPU_hours": 0.077, "longest_run": "Our DFT code, r²SCAN relaxation (20 atoms, 54 k-points, 5 steps): 21 s on 4 vCPUs (Intel Xeon Platinum 8259CL)", "notes_on_the_results": {"notes": ["Its formation energy is from hcp Y (space group P6_3/mmc, ferromagnetic in r²SCAN, unlike the real metal; the moments lower it by about 40 meV per atom), fcc Al (space group Fm-3m) and O₂ molecules."]}}, {"method": "r²SCAN", "program": "VASP 6.6.1", "values": {"formation energy": -3.648, "cohesive energy": 6.88}, "notes_on_the_results": {"notes": ["Its formation energy is from hcp Y (space group P6_3/mmc, ferromagnetic in r²SCAN, unlike the real metal; the moments lower it by about 40 meV per atom), fcc Al (space group Fm-3m) and O₂ molecules."]}}, {"method": "r²SCAN+D3", "program": "our DFT code", "values": {"formation energy": -3.696}, "vCPU_hours": 0.079, "longest_run": "Our DFT code, r²SCAN+D3 single point (20 atoms, 54 k-points, spin-polarised): 13 s on 4 vCPUs (Intel Xeon)", "notes_on_the_results": {"notes": ["Its formation energy is from hcp Y (space group P6_3/mmc, ferromagnetic in r²SCAN+D3, unlike the real metal; the moments lower it by about 40 meV per atom), fcc Al (space group Fm-3m) and O₂ molecules."]}}, {"method": "r²SCAN+D4", "program": "our DFT code", "values": {"formation energy": -3.697}, "vCPU_hours": 0.094, "longest_run": "Our DFT code, r²SCAN+D4 single point (20 atoms, 54 k-points, spin-polarised): 12 s on 4 vCPUs (Intel Xeon)", "notes_on_the_results": {"notes": ["Its formation energy is from hcp Y (space group P6_3/mmc, ferromagnetic in r²SCAN+D4, unlike the real metal; the moments lower it by about 40 meV per atom), fcc Al (space group Fm-3m) and O₂ molecules."]}}, {"method": "r²SCAN+rVV10", "program": "our DFT code", "values": {"formation energy": -3.71, "cohesive energy": 7.04}, "vCPU_hours": 0.13, "longest_run": "Our DFT code, r²SCAN+rVV10 single point with band energies (20 atoms, 54 k-points, bands at 80 k-points): 13 s on 16 vCPUs (AMD EPYC)", "notes_on_the_results": {"notes": ["Its formation energy is from hcp Y (space group P6_3/mmc, ferromagnetic in r²SCAN+rVV10, unlike the real metal; the moments lower it by about 40 meV per atom), fcc Al (space group Fm-3m) and O₂ molecules."]}}, {"method": "SCAN", "program": "VASP 6.6.1", "values": {"formation energy": -3.684}, "notes_on_the_results": {"notes": ["Its formation energy is from hcp Y (space group P6_3/mmc, ferromagnetic in SCAN, unlike the real metal), fcc Al (space group Fm-3m) and O₂ molecules."]}}], "hybrid functionals": [{"method": "B3LYP", "program": "our DFT code", "values": {"formation energy": -3.659}, "vCPU_hours": 0.35, "longest_run": "Our DFT code, B3LYP relaxation (20 atoms, 3×3×3 k-mesh, 5 steps): 30 s on 16 vCPUs (Intel Xeon)", "notes_on_the_results": {"notes": ["Its formation energy is from hcp Y (space group P6_3/mmc, antiferromagnetic in the lowest state that our search found in B3LYP, unlike the real metal), fcc Al (space group Fm-3m) and O₂ molecules."]}}, {"method": "HSE06", "program": "our DFT code", "values": {"formation energy": -3.471}, "vCPU_hours": 0.36, "longest_run": "Our DFT code, HSE06 relaxation (20 atoms, 3×3×3 k-mesh, 5 steps): 38 s on 16 vCPUs (Intel Xeon)", "notes_on_the_results": {"notes": ["Its formation energy is from hcp Y (space group P6_3/mmc, ferromagnetic in the lowest state that our search found in HSE06, unlike the real metal; the moments lower it by about 50 meV per atom), fcc Al (space group Fm-3m) and O₂ molecules."]}}, {"method": "HSE06+D3", "program": "our DFT code", "values": {"formation energy": -3.603}, "vCPU_hours": 0.38, "longest_run": "Our DFT code, HSE06 single point with band energies (20 atoms, 36 k-points, bands at 4 k-points): 32 s on 16 vCPUs (Intel Xeon)", "notes_on_the_results": {"notes": ["Its formation energy is from hcp Y (space group P6_3/mmc, antiferromagnetic in the lowest state that our search found in HSE06+D3, unlike the real metal), fcc Al (space group Fm-3m) and O₂ molecules."]}}, {"method": "HSEsol", "program": "our DFT code", "values": {"formation energy": -3.594}, "vCPU_hours": 0.57, "longest_run": "Our DFT code, HSEsol relaxation (20 atoms, 3×3×3 k-mesh, 5 steps): 62 s on 16 vCPUs (AMD EPYC)", "notes_on_the_results": {"notes": ["Its formation energy is from hcp Y (space group P6_3/mmc, ferromagnetic in the lowest state that our search found in HSEsol, unlike the real metal), fcc Al (space group Fm-3m) and O₂ molecules."]}}, {"method": "PBE0", "program": "our DFT code", "values": {"formation energy": -3.49}, "vCPU_hours": 0.38, "longest_run": "Our DFT code, PBE0 relaxation (20 atoms, 3×3×3 k-mesh, 5 steps): 34 s on 16 vCPUs (Intel Xeon)", "notes_on_the_results": {"notes": ["Its formation energy is from hcp Y (space group P6_3/mmc, ferromagnetic in the lowest state that our search found in PBE0, unlike the real metal), fcc Al (space group Fm-3m) and O₂ molecules."]}}, {"method": "r²SCAN0", "program": "our DFT code", "values": {"formation energy": -3.711}, "vCPU_hours": 0.27, "longest_run": "Our DFT code, r²SCAN0 relaxation (20 atoms, 3×3×3 k-mesh, 5 steps): 24 s on 16 vCPUs (AMD EPYC)", "notes_on_the_results": {"notes": ["Its formation energy is from hcp Y (space group P6_3/mmc, antiferromagnetic in the lowest state that our search found in r²SCAN0, unlike the real metal), fcc Al (space group Fm-3m) and O₂ molecules."]}}, {"method": "r²SCANh", "program": "our DFT code", "values": {"formation energy": -3.668}, "vCPU_hours": 0.29, "longest_run": "Our DFT code, r²SCANh relaxation (20 atoms, 3×3×3 k-mesh, 5 steps): 25 s on 16 vCPUs (Intel Xeon)", "notes_on_the_results": {"notes": ["Its formation energy is from hcp Y (space group P6_3/mmc, ferromagnetic in the lowest state that our search found in r²SCANh, unlike the real metal; the moments lower it by about 75 meV per atom), fcc Al (space group Fm-3m) and O₂ molecules."]}}]}, "without_a_value": [{"methods": ["AM05 in VASP"], "why": "Our set-up doesn't run it."}, {"methods": ["optB88-vdW in VASP"], "why": "Our set-up doesn't run it."}, {"methods": ["OFR2 in VASP"], "why": "Our set-up doesn't run it."}]}